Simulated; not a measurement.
{"material": "amorphous Sn₅₆Zn₃₂Si₁₂ oxide", "family": "amorphous oxide semiconductors", "design": {"base": "Sn", "second": "Zn", "second_percent": 32, "third": "Si", "third_percent": 12, "fourth": null, "fourth_percent": 0}, "nominal_atomic_percent": {"O": 62.69, "Si": 4.48, "Sn": 20.9, "Zn": 11.94}, "method": "One cell of this glass, which learned potentials quenched from the melt and DFT then relaxed. One cell's values scatter about the glass's. Springs kept the hot anions from pairing. So fast a quench leaves more disorder than a real glass has, and the composition may really crystallise or unmix. VASP then calculated the cells in r²SCAN+rVV10 at one k-point, without spin. A cell counts as relaxed if no force is over 0.15 eV/Å. A learned potential proposes how the ions follow a strain or a field, and directions in which it slides are pinned. That can leave one cell's modulus a fifth too high. The moduli are Voigt's averages, an upper bound. Neighbours are counted within 1.32 times the cation's usual distance to its three nearest anions, and their means are over the cations. The mean bond length averages each kind of bond's median. The formation energy is from the elements' crystals and molecules, whose runs had their own cutoff and k-meshes, with no correction. The electrons' responses are plain r²SCAN's. ε∞ is from our DFT code, by perturbation theory on a 3×3×3 mesh, with the cells as VASP had relaxed them. The ions' part of κ is VASP's, with Born charges from a finite field at one k-point. The spectrum is VASP's, of independent electrons on a 3×3×3 mesh, with the empty bands raised by HSE06's shift. Tauc's line is fitted where α is 30,000 to 200,000 per cm, and no gap is given where it ends well below the cells' lowest transitions. The index is at 633 nm, from our DFT code's ε∞, with that spectrum's dispersion.", "check_against_measurements": {"summary": "Against measurements on dense films and bulk glasses of oxides and oxynitrides, this method's mean error, and its root-mean-square error in a change, were: density 1% low and 5% (45 cases); Young's modulus 18% low and 21% (29 cases); index 1% high and 3% (34 cases); dielectric constant κ 3% low and 37% (76 cases); Tauc gap 13% low and 23% (31 cases, and 1 with no value). Over amorphous materials of all sorts, they were 1% high and 2% for 50 bond lengths, and 1% high and 13% for 53 coordination numbers. No formation energy or thermal conductivity was compared. Those cases had ε∞ from VASP's finite field at one k-point, so the index and κ with our DFT code's ε∞ haven't been compared with measurements.", "properties": {"density": {"bar": "met", "least_change_taken_as_resolved": "12%"}, "Young's modulus": {"bar": "missed, with an error in a change of 21% (23% among films), against a bar of 11% and 64% for predicting no change", "least_change_taken_as_resolved": "26%"}, "refractive index": {"bar": "missed, with an error in a change of 4.1% among films, against a bar of 3.5% and 19% for predicting no change", "least_change_taken_as_resolved": "7%"}, "dielectric constant κ": {"bar": "missed, with an error in a change of 37% (45% among films), against a bar of 15% and 90% for predicting no change", "least_change_taken_as_resolved": "57%"}, "mean bond length": {"bar": "missed, with an error in a change of 2.7% among films, against a bar of 2% and 22% for predicting no change", "least_change_taken_as_resolved": "4%"}, "mean coordination number": {"bar": "missed, with an error in a change of 13% (15% among films), against a bar of 10% and 69% for predicting no change", "least_change_taken_as_resolved": "17%"}}}, "atoms_in_the_cell": {"O": 62, "Si": 4, "Sn": 21, "Zn": 12}, "density_g_per_cm3": 5.986, "youngs_modulus_gpa": 130.58, "mean_coordination": 5.297, "mean_bond_length_angstrom": 2.019, "formation_energy_ev_per_atom": -1.88, "static_dielectric_constant": 13.807, "refractive_index": 2.034, "bulk_modulus_gpa": 114.933, "shear_modulus_gpa": 49.815, "electronic_dielectric_constant": 3.981, "hse06_gap_between_levels_at_gamma_ev": 2.708, "failures": [], "structure_from_the_learned_potential": {"cubic_cell_side_angstrom": 10.695, "positions_angstrom": {"O": [[5.119, 4.561, 6.465], [8.892, 9.851, 2.592], [6.883, 0.616, 0.194], [10.618, 1.447, 1.532], [9.87, 1.737, 4.342], [7.054, 0.262, 4.75], [2.895, 10.054, 7.103], [5.742, 9.173, 9.916], [0.429, 10.482, 5.82], [5.452, 6.115, 9.974], [4.671, 2.203, 0.727], [4.904, 4.453, 2.0], [2.397, 3.345, 2.973], [9.93, 3.357, 7.105], [1.034, 3.108, 9.861], [4.201, 0.486, 5.252], [8.937, 8.99, 5.761], [7.011, 6.894, 7.054], [1.046, 9.496, 2.956], [8.914, 1.022, 6.961], [7.493, 2.51, 2.506], [6.952, 4.084, 0.275], [0.756, 8.305, 8.429], [9.177, 5.946, 6.441], [9.557, 10.434, 10.45], [6.641, 8.182, 4.062], [3.645, 8.801, 4.096], [5.054, 3.026, 4.405], [1.459, 6.248, 3.367], [3.165, 8.006, 9.343], [3.564, 7.228, 6.737], [8.159, 8.114, 0.375], [5.08, 3.247, 8.846], [1.38, 10.547, 0.003], [3.89, 5.764, 4.056], [5.988, 7.36, 1.724], [1.191, 3.059, 5.399], [3.128, 4.822, 8.205], [0.664, 4.821, 1.211], [1.364, 5.839, 6.332], [8.462, 5.876, 1.794], [3.241, 6.945, 1.474], [5.669, 9.467, 6.544], [2.117, 1.041, 3.975], [3.835, 0.385, 9.239], [7.495, 4.507, 8.164], [0.735, 0.758, 8.257], [3.638, 2.43, 6.905], [6.478, 1.051, 7.726], [7.308, 3.084, 5.828], [8.773, 6.463, 9.126], [2.965, 4.561, 0.241], [8.342, 9.333, 8.202], [0.068, 7.795, 1.028], [0.98, 5.801, 9.501], [6.758, 5.112, 4.303], [1.298, 8.323, 5.318], [8.887, 2.266, 9.532], [10.023, 4.525, 3.746], [3.812, 9.422, 0.984], [9.328, 7.387, 3.661], [5.3, 0.406, 2.565]], "Si": [[4.209, 3.813, 7.613], [1.383, 4.528, 10.457], [6.095, 3.976, 5.305], [8.129, 5.913, 7.743]], "Sn": [[0.004, 1.447, 10.025], [7.829, 8.017, 2.34], [0.042, 1.62, 6.389], [4.546, 0.585, 7.303], [7.711, 9.713, 10.001], [2.224, 6.606, 8.128], [5.0, 4.195, 10.578], [10.411, 6.196, 2.366], [4.621, 7.705, 0.167], [2.137, 9.856, 8.971], [5.452, 2.46, 2.552], [4.902, 0.223, 0.298], [7.975, 2.663, 7.701], [10.604, 9.886, 1.379], [0.714, 2.304, 3.23], [7.569, 10.285, 6.595], [2.584, 6.881, 5.003], [5.431, 9.887, 4.249], [10.57, 4.659, 5.72], [2.906, 5.134, 2.299], [2.302, 10.095, 5.106]], "Zn": [[10.265, 9.13, 7.178], [8.021, 7.289, 5.339], [2.618, 8.608, 2.281], [10.323, 7.307, 9.888], [8.349, 0.928, 3.479], [3.181, 2.455, 4.911], [7.541, 5.93, 10.634], [8.12, 4.319, 3.042], [10.307, 9.034, 4.32], [5.549, 6.256, 3.223], [5.323, 7.651, 7.199], [7.723, 2.373, 0.371]]}}, "structure_relaxed_by_dft": {"cubic_cell_side_angstrom": 10.672, "positions_angstrom": {"O": [[5.102, 4.557, 6.454], [8.866, 9.831, 2.584], [6.862, 0.622, 0.178], [10.588, 1.457, 1.527], [9.851, 1.744, 4.339], [7.04, 0.247, 4.741], [2.877, 10.036, 7.067], [5.731, 9.148, 9.863], [0.414, 10.455, 5.8], [5.444, 6.095, 9.944], [4.625, 2.196, 0.729], [4.911, 4.449, 1.999], [2.407, 3.349, 2.977], [9.907, 3.349, 7.104], [1.053, 3.088, 9.824], [4.187, 0.491, 5.223], [8.898, 8.945, 5.739], [6.985, 6.889, 7.056], [1.044, 9.481, 2.957], [8.891, 1.018, 6.946], [7.487, 2.504, 2.504], [6.936, 4.06, 0.28], [0.756, 8.28, 8.407], [9.149, 5.924, 6.42], [9.534, 10.415, 10.429], [6.608, 8.143, 4.049], [3.632, 8.769, 4.084], [5.054, 3.024, 4.393], [1.467, 6.228, 3.359], [3.17, 7.99, 9.311], [3.56, 7.211, 6.724], [8.151, 8.104, 0.365], [5.083, 3.225, 8.827], [1.383, 10.516, 0.006], [3.896, 5.755, 4.062], [5.966, 7.372, 1.715], [1.196, 3.057, 5.399], [3.125, 4.812, 8.213], [0.622, 4.773, 1.204], [1.366, 5.824, 6.319], [8.44, 5.864, 1.783], [3.224, 6.936, 1.457], [5.649, 9.452, 6.54], [2.1, 1.047, 3.942], [3.823, 0.388, 9.209], [7.468, 4.499, 8.153], [0.745, 0.758, 8.238], [3.63, 2.423, 6.889], [6.464, 1.043, 7.718], [7.295, 3.075, 5.821], [8.767, 6.447, 9.105], [2.955, 4.555, 0.256], [8.345, 9.304, 8.182], [0.075, 7.779, 1.039], [0.974, 5.791, 9.49], [6.762, 5.124, 4.312], [1.283, 8.305, 5.314], [8.879, 2.262, 9.518], [10.011, 4.505, 3.736], [3.804, 9.409, 0.974], [9.309, 7.364, 3.647], [5.305, 0.399, 2.553]], "Si": [[4.201, 3.802, 7.602], [1.376, 4.511, 10.438], [6.086, 3.977, 5.298], [8.104, 5.904, 7.727]], "Sn": [[0.011, 1.44, 10.004], [7.819, 7.995, 2.324], [0.042, 1.613, 6.383], [4.534, 0.581, 7.275], [7.692, 9.695, 9.968], [2.214, 6.591, 8.109], [4.987, 4.181, 10.552], [10.396, 6.173, 2.36], [4.614, 7.69, 0.157], [2.13, 9.833, 8.938], [5.447, 2.455, 2.539], [4.884, 0.231, 0.285], [7.946, 2.652, 7.698], [10.582, 9.87, 1.379], [0.704, 2.33, 3.215], [7.556, 10.251, 6.584], [2.583, 6.88, 4.992], [5.412, 9.861, 4.238], [10.551, 4.643, 5.719], [2.932, 5.132, 2.303], [2.281, 10.078, 5.07]], "Zn": [[10.233, 9.084, 7.148], [7.983, 7.236, 5.311], [2.607, 8.596, 2.258], [10.3, 7.304, 9.874], [8.333, 0.931, 3.488], [3.171, 2.466, 4.891], [7.532, 5.894, 10.592], [8.1, 4.315, 3.034], [10.264, 9.026, 4.31], [5.55, 6.297, 3.255], [5.301, 7.652, 7.258], [7.74, 2.364, 0.394]]}}, "run_times": ["r²SCAN response to a field in our DFT code, 4 runs (99 to 102 atoms): 28 to 37 s each on one H100."]}